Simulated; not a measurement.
{"formula": "TaVB4", "space_group": "P6/mmm", "property": "relaxed structure and formation energy", "method": {"name": "r²SCAN", "program": "dft", "known_error": "On magnetic metals in our tests, it missed measured formation enthalpies by 0.08 eV per atom and volumes by 2% on average. Its competing phases and elements may have used any of our builds. Put on one zero, their energies agreed within 0.13 meV per atom in nine of ten, but about one magnetic run in fifty ended in another state."}, "notes": ["A learned potential took the relaxation's first steps, and DFT finished it. No distortion of lower symmetry was looked for, except any that an order of spins or orbitals brings, so the crystal may be unstable against one.", "The values with spin–orbit coupling rest on a further run, with no atom moved and the spins started along c. All the others leave it out.", "The hull is built from a list of measured and predicted phases of these elements, in the same method. Most of those were relaxed by a learned potential and then loosely by DFT, which in a few left the potential's cell as it was.", "In our tests the cohesive energies of 22 transition metals missed by 0.4 eV per atom on average, and a compound carries its elements' errors in proportion.", "The states at the Fermi level are averaged over about 0.1 eV.", "The formation energy is relative to bcc Ta, bcc V and α-rhombohedral B.", "Our list of phases has no other structure of this formula, so none was compared.", "The relaxed crystal is itself among the listed phases, one from the Materials Project."], "caution": "Some of these results are doubtful; see the notes after them.", "structure": {"cell": {"a": 3.044, "c": 6.346}, "sites": [["Ta", "1a", 0, 0, 0], ["V", "1b", 0, 0, 0.5], ["B", "4h", "1/3", "2/3", 0.2622]], "relaxed_in": "r²SCAN", "before_relaxation": {"source": "a calculated one from the Materials Project", "space_group": "P6/mmm", "cell": {"a": 3.049, "c": 6.318}, "sites": [["Ta", "1a", 0, 0, 0], ["V", "1b", 0, 0, 0.5], ["B", "4h", "1/3", "2/3", 0.2633]]}}, "values": {"formation_energy_eV_per_atom": -0.728, "energy_above_hull_meV_per_atom": 35, "cohesive_energy_eV_per_atom": 6.96, "band_gap_eV": 0.0, "states_at_fermi_level_per_eV_per_atom": 0.36, "unenhanced_sommerfeld_coefficient_mJ_per_K2_per_mol_of_atoms": 0.84, "density_g_per_cm3": 8.97, "volume_Å3_per_atom": 8.49, "magnetic_order": "antiferromagnetic", "kind_of_order_is_decided_in_this_method": true, "net_moment_μB_per_formula_unit": 0.0, "formation_energy_with_spin_orbit_eV_per_atom": -0.725, "band_gap_with_spin_orbit_eV": 0.0, "states_at_fermi_level_with_spin_orbit_per_eV_per_atom": 0.35, "dimensions_of_bonding": 3, "is_polar": false, "nearest_neighbours_Å": {"B–B": 1.76, "V–B": 2.32, "Ta–B": 2.42}, "neighbours": {"Ta": "12 B at 2.42 Å, 6 Ta at 3.04 Å and 2 V at 3.17 Å", "V": "12 B at 2.32 Å, 6 V at 3.04 Å and 2 Ta at 3.17 Å", "B": "3 B at 1.76 Å, 3 V at 2.32 Å and 3 Ta at 2.42 Å"}, "lowest_mixture_of_other_formulas": [{"formula": "Ta5B12", "space_group": "R-3m", "share_of_atoms": 0.567, "formation_energy_eV_per_atom": -0.711, "structure_is_from": "our own calculations"}, {"formula": "V2B3", "space_group": "Cmcm", "share_of_atoms": 0.333, "formation_energy_eV_per_atom": -0.848, "structure_is_from": "the Materials Project"}, {"formula": "VB2", "space_group": "P6/mmm", "share_of_atoms": 0.1, "formation_energy_eV_per_atom": -0.774, "structure_is_from": "the Materials Project"}], "energy_above_that_mixture_meV_per_atom": 35}, "notes_on_the_results": {"notes": ["Only some starts reach its moments, and DFT often gives such a metal moments that the real one lacks, so this one's may not be real."]}, "run_times": {"relaxation_and_ground_state": ["r²SCAN single point, 11 runs: from 3 s (6 atoms, 256 k-points, spin-polarised) to 33 s (12 atoms, 1,024 k-points, spin-polarised) on 4 vCPUs, summing to 2.1 min.", "r²SCAN single point (24 atoms, 216 k-points, spin-polarised, light settings): 9 s on 16 vCPUs (AMD EPYC).", "r²SCAN relaxation, 4 runs (spin-polarised): from 7 s (6 atoms, 864 k-points, 5 steps) to 16 s (12 atoms, 360 k-points, 7 steps) on 4 vCPUs, summing to 45 s.", "r²SCAN relaxation (12 atoms, 1,024 k-points, spin-polarised, 4 steps): 11 s on 16 vCPUs (AMD EPYC).", "r²SCAN relaxation (6 atoms, 864 k-points, spin-polarised, 5 steps): 4 s on one H100 GPU.", "r²SCAN single point with band energies (12 atoms, 1,024 k-points, bands at 370 k-points, spin-polarised): 4 s on one H100 GPU.", "r²SCAN single point with density of states (12 atoms, 250 k-points, 2,000-point k-mesh for the density of states, spin-polarised): 7 s on 16 vCPUs (AMD EPYC).", "r²SCAN+SOC single point with density of states (12 atoms, 250 k-points, 2,000-point k-mesh for the density of states): 61 s on 16 vCPUs (AMD EPYC).", "Together these used 35 vCPU-minutes and 7 s of an H100."]}}